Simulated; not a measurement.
{"title": "On MgCl₂(10-14), one Mg atom takes 2 CH₃CN", "sort": "ligand addition", "process": "A model of a step in thermal atomic layer etching. Materials and reagents are varied systematically, so this pair needn't be a known or workable etch.", "surface": "MgCl₂(10-14). The reacting atom is one of the top Mg atoms, chosen for its low coordination. It starts with 5 Cl as neighbours, of which no Cl is terminal.", "notation": "Each energy is that of its equation's right side less the left, so it's negative where energy is released. What isn't in square brackets is a gas.", "series": [{"series": "On chlorides, heavier halides and chlorinated surfaces, a metal atom takes 2 CH₃CN", "what_changes": "the surface", "here": "MgCl₂(10-14)"}, {"series": "On the (10-14) face of a dichloride of the CdCl₂ type, a metal atom takes 2 CH₃CN", "what_changes": "the compound", "here": "MgCl₂"}, {"series": "On MgCl₂(10-14), one Mg atom takes 2 of a neutral base", "what_changes": "the ligand", "here": "CH₃CN"}, {"series": "On MgCl₂(10-14), one Mg atom takes one CH₃CN after another", "what_changes": "their number", "here": 2}], "method": {"slab": "The slab was cut from the crystal, at r²SCAN+rVV10's lattice, as a stoichiometric and nonpolar one whose ending the learned potential PET-MAD chose. Both its sides were relaxed in r²SCAN+rVV10 before its lowest atoms were held. For this record DFT relaxed all but the 18 held atoms of the slab's 72 (Mg₂₄Cl₄₈), in a periodic cell of 13.03 by 13.03 Å at 113° (1.56 nm²) that is 27.5 Å high.", "dft": "Plane-wave PAW DFT in our DFT code, with a cutoff of 570 eV (around which the plane waves fade out), the Γ point alone, Gaussian smearing of 0.02 eV and a dipole correction. Each gas is one molecule in a box, at the same cutoff. Structures were converged on r²SCAN+rVV10's own forces, to 0.03 eV/Å unless a doubt says otherwise, by our optimiser, in which a learned potential only chooses the next point. Each energy is then a single point with a search for lower electronic states, magnetic ones included. The values in HSE06-D3(BJ), rev-vdW-DF2, RPBE and ωB97M-V are such single points on r²SCAN+rVV10's structures, and not those methods' own minima or saddles. RPBE has no dispersion term, so can put a state that dispersion binds, as it does a large adsorbed molecule, far too high.", "search": "Each changed surface was searched with the potential PET-MAD-S 1.6, learned from r²SCAN without spin, with D3(BJ) added, in 144 to 480 relaxations from random starts, short hot dynamics, ligands placed anew and hops of anions. Only forms in which every ligand is whole and bonded to the reacting atom, and no other metal atom has moved by over 1.6 Å, were counted. Those counts include a deeper search, from new starts and with more moves of anions, for the surface with 2 CH₃CN on its Mg atom and the surface without its Mg atom and 2 Cl. The vacancy was also searched without the limit on moves, which gained 0.1 eV at most. Molecules' shapes and spins were searched with the learned potential OrbMol-v2. DFT relaxed the lowest one or few of each, and its own lowest is given. A lower form may exist.", "crystal": "The bulk crystal is MgCl₂ in the space group R-3m, relaxed in r²SCAN+rVV10, with a 7×7×7 mesh of k-points."}, "known_errors": ["This sort of step hasn't been checked against measurements on surfaces.", "A search with twice the effort and another seed led DFT to a form of one of the changed surfaces over 0.1 eV lower in 11 of 46 repeated cases (by up to 1.33 eV). Those repeats were made without any deeper search. On halides, slabs with 1.5 to 2.1 times the atoms changed 12 cases' energies by 0.076 eV on average (2.1% of their mean size), and by at most 0.22. VASP, on the same structures and where it found the same total moments, changed 26 cases' energies by 0.035 eV on average (1.3% of their mean size), and by at most 0.18. A finer k-mesh changed 24 cases' energies by 0.007 eV on average (0.2% of their mean size), and by at most 0.08.", "With two or more ligands on the atom, one search alone can miss a far lower form. ", "Molecules and crystals passed our check of the changes between like cases, against measured or tabulated enthalpies, which include the vibrations that these energies lack. r²SCAN+rVV10's mean errors, with their shares of the enthalpies' mean size, were 0.17 eV (5%) for 19 sublimations of halides, 0.10 eV (9%) for 13 gaseous dimers and adducts, 0.31 eV (33%) for 9 gas reactions that each exchange two to four F for Cl (half of it from InF₃ alone) and 0.33 eV (35%) for 4 reactions that form gaseous acetylacetonates. In the first two groups its values mostly lie above the enthalpies. On r²SCAN+rVV10's structures the four shares were 4, 8, 50 and 52% in HSE06-D3(BJ); 11, 10, 39 and 46% in rev-vdW-DF2; 43, 42, 41 and 53% in RPBE; 4, 5, 35 and 24% in ωB97M-V.", "Energies are electronic ones, extrapolated to no smearing, with no zero-point, thermal or entropy terms and no spin–orbit coupling. They hold for this slab and coverage, and the slab's size wasn't varied for this case.", "These are differences between minima. No barrier was calculated, nor any decomposition of the ligands, and each gas is the one written molecule, though some would condense or form larger ones."], "values": [{"quantity": "energy to take up the last ligand", "definition": "[the surface with 1 CH₃CN on its Mg atom] + CH₃CN → [the surface with 2 CH₃CN on its Mg atom]", "eV": {"r²SCAN+rVV10": -0.64, "HSE06-D3(BJ)": -0.6, "rev-vdW-DF2": -0.51, "RPBE": 0.1, "ωB97M-V": -0.65}, "agreement": "The 4 methods with dispersion agree on the sign, and span 0.14 eV, or 22% of r²SCAN+rVV10's value. RPBE, without dispersion, has the opposite sign to r²SCAN+rVV10."}, {"quantity": "energy for the atom to leave with its ligands", "definition": "[the surface with 2 CH₃CN on its Mg atom] → [the surface without its Mg atom and 2 Cl] + MgCl₂(CH₃CN)₂", "eV": {"r²SCAN+rVV10": 2.96, "HSE06-D3(BJ)": 3.06, "rev-vdW-DF2": 2.64, "RPBE": 0.89, "ωB97M-V": 3.08}, "agreement": "The 4 methods with dispersion agree on the sign, and span 0.44 eV, or 15% of r²SCAN+rVV10's value. RPBE, without dispersion, has the same sign as r²SCAN+rVV10."}, {"quantity": "energy for the atom to leave as its plain halide", "definition": "[the starting surface] → [the surface without its Mg atom and 2 Cl] + MgCl₂", "eV": {"r²SCAN+rVV10": 3.39, "HSE06-D3(BJ)": 3.48, "rev-vdW-DF2": 3.07, "RPBE": 1.98, "ωB97M-V": 3.39}, "agreement": "The 4 methods with dispersion agree on the sign, and span 0.41 eV, or 12% of r²SCAN+rVV10's value. RPBE, without dispersion, has the same sign as r²SCAN+rVV10."}, {"quantity": "energy of the whole removal from this site", "definition": "[the starting surface] + 2 CH₃CN → [the surface without its Mg atom and 2 Cl] + MgCl₂(CH₃CN)₂", "eV": {"r²SCAN+rVV10": 1.4, "HSE06-D3(BJ)": 1.57, "rev-vdW-DF2": 1.28, "RPBE": 0.53, "ωB97M-V": 1.52}, "agreement": "The 4 methods with dispersion agree on the sign, and span 0.29 eV, or 21% of r²SCAN+rVV10's value. RPBE, without dispersion, has the same sign as r²SCAN+rVV10."}, {"quantity": "energy of the whole removal from the bulk crystal", "definition": "[one Mg atom's share of the bulk crystal] + 2 CH₃CN → MgCl₂(CH₃CN)₂", "eV": {"r²SCAN+rVV10": 0.72, "HSE06-D3(BJ)": 0.87, "rev-vdW-DF2": 0.63, "RPBE": 0.07, "ωB97M-V": 0.83}, "agreement": "The 4 methods with dispersion agree on the sign, and span 0.24 eV, or 33% of r²SCAN+rVV10's value. RPBE, without dispersion, has the same sign as r²SCAN+rVV10."}], "notes": ["In the search for the surface with 2 CH₃CN on its Mg atom, the learned potential met a form 0.18 eV below its own lowest, in which a ligand was no longer bonded to the reacting atom, and which DFT didn't calculate. That form was passed over, so the state may be metastable.", "With 2 CH₃CN, 1 of the surface's own Cl has gone to a new site, and that state's energy includes this, on which the methods can differ much."], "states": {"about": "All of these are r²SCAN+rVV10's, unless a key names another method. An atom's number is its place in the cell, and a bonded neighbour is any atom within about 1.3 times the sum of the covalent radii. A slab's gap and edges are those of the whole thin slab at its k-points, surface states and underside included, so they aren't the material's own. Where a molecule has no bound empty level, its LUMO is a state of its box. The dipole is the whole cell's, and is positive where its positive end is on top. Numbers differ from state to state. Positions are those of the reacting atom, its ligands and their bonded neighbours, or of the atoms around a vacancy, with the vacuum along +z.", "each": [{"state": "the starting surface", "formula": "Mg₂₄Cl₄₈", "bonded_neighbours_Å": {"Mg24": "Cl66 2.39, Cl61 2.39, Cl48 2.44, Cl58 2.56, Cl59 2.56"}, "bonds_that_tie_it_to_the_surface_Å": {"Mg24": [2.39, 2.39, 2.44, 2.56, 2.56]}, "bader_charges_e": {"Mg24": 1.74}, "gap_eV": {"r²SCAN+rVV10": 6.11, "HSE06-D3(BJ)": 6.69}, "band_edges_from_the_vacuum_eV": {"r²SCAN+rVV10": {"highest_filled": -7.84, "lowest_empty": -1.73}, "HSE06-D3(BJ)": {"highest_filled": -8.43, "lowest_empty": -1.74}}, "dipole_e_Å": 0.01, "positions_Å": "Mg24 9.83 1.74 13.87; Cl48 9.98 1.96 11.45; Cl58 9.31 4.24 13.98; Cl59 12.34 2.24 13.98; Cl61 10.53 -0.49 14.39; Cl66 7.51 1.51 14.39"}, {"state": "the surface with 1 CH₃CN on its Mg atom", "formula": "Mg₂₄C₂H₃NCl₄₈", "other_starts_relaxed_by_dft_lie_higher_by_eV": [0.04], "bonded_neighbours_Å": {"Mg24": "N73 2.16, Cl61 2.41, Cl66 2.41, Cl48 2.59, Cl58 2.66, Cl59 2.67"}, "bonds_that_tie_it_to_the_surface_Å": {"Mg24": [2.41, 2.41, 2.59, 2.66, 2.67]}, "ligands'_bonds_to_metal_atoms_Å": ["CH₃CN: N73–Mg24 2.16"], "rise_from_its_starting_place_Å": 0.38, "bader_charges_e": {"Mg24": 1.75, "N73": -1.42, "sum over the ligands": 0.01}, "gap_eV": {"r²SCAN+rVV10": 5.92, "HSE06-D3(BJ)": 6.65}, "dipole_e_Å": 0.6}, {"state": "the surface with 2 CH₃CN on its Mg atom", "formula": "Mg₂₄C₄H₆N₂Cl₄₈", "other_starts_relaxed_by_dft_lie_higher_by_eV": [0.39, 0.45], "bonded_neighbours_Å": {"Mg24": "N73 2.12, N79 2.15, Cl61 2.42, Cl48 2.55, Cl59 2.57, Cl58 2.61"}, "bonds_that_tie_it_to_the_surface_Å": {"Mg24": [2.42, 2.55, 2.57, 2.61]}, "ligands'_bonds_to_metal_atoms_Å": ["CH₃CN: N73–Mg24 2.12", "CH₃CN: N79–Mg24 2.15"], "rise_from_its_starting_place_Å": 0.3, "bader_charges_e": {"Mg24": 1.76, "N73": -1.44, "N79": -1.47, "sum over the ligands": -0.01}, "gap_eV": {"r²SCAN+rVV10": 5.15, "HSE06-D3(BJ)": 5.89}, "band_edges_from_the_vacuum_eV": {"r²SCAN+rVV10": {"highest_filled": -6.25, "lowest_empty": -1.1}, "HSE06-D3(BJ)": {"highest_filled": -6.88, "lowest_empty": -0.99}}, "dipole_e_Å": 0.69, "positions_Å": "Mg24 9.98 1.78 14.17; Cl48 9.99 1.95 11.63; Cl58 9.39 4.32 14.01; Cl59 12.50 2.19 13.99; Cl61 10.56 -0.56 14.30; N73 10.15 2.24 16.23; C74 10.08 2.93 17.15; C75 10.02 3.82 18.27; H76 9.86 4.83 17.90; H77 9.17 3.56 18.90; H78 10.95 3.77 18.84; N79 7.87 1.43 14.41; C80 6.93 1.18 15.02; C81 5.77 0.91 15.83; H82 5.66 1.74 16.53; H83 4.88 0.85 15.19; H84 5.91 -0.03 16.36"}, {"state": "CH₃CN", "formula": "C₂H₃N", "bader_charges_e": {"N1": -1.26}}, {"state": "the surface without its Mg atom and 2 Cl", "formula": "Mg₂₃Cl₄₆", "bonded_neighbours_Å": {"Cl46": "Mg20 2.39, Mg17 2.39", "Cl63": "Mg23 2.30, Mg17 2.50", "Cl57": "Mg15 2.29, Mg20 2.50", "Mg17": "Cl46 2.39, Cl63 2.50, Cl49 2.51, Cl56 2.58, Cl44 2.59, Cl32 2.61", "Mg23": "Cl63 2.30, Cl62 2.34, Cl56 2.39, Cl54 2.40", "Mg15": "Cl57 2.29, Cl59 2.34, Cl47 2.39, Cl58 2.40", "Cl56": "Mg23 2.39, Mg14 2.50, Mg17 2.58", "Mg14": "Cl44 2.46, Cl31 2.47, Cl40 2.47, Cl56 2.50, Cl41 2.53, Cl54 2.54"}, "gap_eV": {"r²SCAN+rVV10": 5.61, "HSE06-D3(BJ)": 6.21}, "dipole_e_Å": 0.23, "positions_Å": "Mg14 6.40 6.47 11.41; Mg15 13.34 -0.01 13.90; Mg17 9.42 4.27 11.63; Mg23 6.79 4.21 13.86; Cl46 9.98 1.95 11.47; Cl56 6.86 4.01 11.48; Cl57 12.39 2.07 14.11; Cl63 9.07 4.16 14.10"}, {"state": "MgCl₂(CH₃CN)₂", "formula": "MgC₄H₆N₂Cl₂", "bonded_neighbours_Å": {"Mg1": "N10 2.13, N4 2.13, Cl3 2.25, Cl2 2.25"}, "bader_charges_e": {"Mg1": 1.73, "Cl2": -0.88, "Cl3": -0.88, "N4": -1.4, "N10": -1.4}, "homo_lumo_gap_eV": {"r²SCAN+rVV10": 4.41, "HSE06-D3(BJ)": 5.43}, "positions_Å": "Mg1 8.74 8.17 8.64; Cl2 7.26 8.52 6.99; Cl3 9.20 6.46 10.03; N4 8.46 9.86 9.90; C5 8.04 10.69 10.57; C6 7.50 11.73 11.41; H7 8.20 12.57 11.46; H8 7.33 11.34 12.42; H9 6.55 12.08 11.00; N10 10.65 8.62 7.80; C11 11.68 8.59 7.29; C12 12.97 8.55 6.65; H13 13.48 9.49 6.79; H14 12.84 8.36 5.58; H15 13.56 7.74 7.08"}, {"state": "MgCl₂", "formula": "MgCl₂", "bonded_neighbours_Å": {"Mg1": "Cl3 2.17, Cl2 2.17"}, "bader_charges_e": {"Mg1": 1.7, "Cl3": -0.85}}]}, "run_times": ["r²SCAN+rVV10 relaxation in our DFT code, with the learned potential PET-MAD choosing the steps, 8 runs (69 to 84 atoms): 32 to 189 s each on 16 vCPUs (AMD EPYC, Intel Xeon).", "r²SCAN+rVV10 single point in our DFT code, with a search for lower electronic states, 8 runs (69 to 84 atoms): 41 to 167 s each on 16 vCPUs (AMD EPYC, Intel Xeon).", "search for low forms with the learned potential PET-MAD and D3(BJ), 7 runs (69 to 84 atoms): 631 to 1,460 s each on 16 vCPUs (AMD EPYC, Intel Xeon).", "search for low forms with the learned potential PET-MAD and D3(BJ) (72 atoms): 711 s on 32 vCPUs (AMD EPYC).", "rev-vdW-DF2 single point in our DFT code, with a search for lower electronic states, 5 runs (69 to 84 atoms): 30 to 105 s each on 16 vCPUs (AMD EPYC, Intel Xeon).", "RPBE single point in our DFT code, with a search for lower electronic states, 5 runs (69 to 84 atoms): 20 to 53 s each on 16 vCPUs (AMD EPYC, Intel Xeon).", "HSE06-D3(BJ) single point in our DFT code, with a search for lower electronic states, 3 runs (69 to 72 atoms): 12 to 16 s each on one H200.", "ωB97M-V single point in our DFT code, with a search for lower electronic states, 3 runs (69 to 72 atoms): 26 to 29 s each on one H200.", "HSE06-D3(BJ) single point in our DFT code, with a search for lower electronic states, 2 runs (78 to 84 atoms): 229 to 364 s each on 16 vCPUs (AMD EPYC, Intel Xeon).", "ωB97M-V single point in our DFT code, with a search for lower electronic states, 2 runs (78 to 84 atoms): 865 to 1,000 s each on 16 vCPUs (AMD EPYC, Intel Xeon).", "search for a molecule's low forms with the learned potential OrbMol-v2, 3 runs (3 to 15 atoms): 8 to 42 s each on 8 vCPUs (AMD EPYC).", "r²SCAN+rVV10 relaxation of a molecule in our DFT code, with the learned potential OrbMol-v2 choosing the steps, 3 runs (3 to 15 atoms): 14 to 50 s each on 16 vCPUs (AMD EPYC).", "r²SCAN+rVV10 single point of a molecule in our DFT code, with a search for lower electronic states, 2 runs (3 to 6 atoms): 36 to 62 s each on 8 vCPUs (AMD EPYC, Intel Xeon).", "rev-vdW-DF2 single point of a molecule in our DFT code, with a search for lower electronic states, 2 runs (3 to 6 atoms): 24 s each on 8 vCPUs (AMD EPYC).", "RPBE single point of a molecule in our DFT code, with a search for lower electronic states, 2 runs (3 to 6 atoms): 12 s each on 8 vCPUs (AMD EPYC).", "HSE06-D3(BJ) single point of a molecule in our DFT code, with a search for lower electronic states, 2 runs (3 to 6 atoms): 25 to 26 s each on 8 vCPUs (AMD EPYC).", "a run of our DFT code that needed more memory (6 atoms): 226 s on 8 vCPUs (Intel Xeon).", "ωB97M-V single point of a molecule in our DFT code, with a search for lower electronic states, 2 runs (6 to 15 atoms): 77 to 376 s each on 16 vCPUs (AMD EPYC, Intel Xeon).", "r²SCAN+rVV10 single point of a molecule in our DFT code, with a search for lower electronic states (15 atoms): 85 s on 16 vCPUs (Intel Xeon).", "rev-vdW-DF2 single point of a molecule in our DFT code, with a search for lower electronic states (15 atoms): 40 s on 16 vCPUs (AMD EPYC).", "RPBE single point of a molecule in our DFT code, with a search for lower electronic states (15 atoms): 13 s on 16 vCPUs (AMD EPYC).", "HSE06-D3(BJ) single point of a molecule in our DFT code, with a search for lower electronic states (15 atoms): 52 s on 16 vCPUs (AMD EPYC).", "ωB97M-V single point of a molecule in our DFT code, with a search for lower electronic states (3 atoms): 52 s on 8 vCPUs (AMD EPYC).", "r²SCAN+rVV10 single point of the bulk crystal in our DFT code, with a search for lower electronic states (3 atoms): 4 s on 16 vCPUs (AMD EPYC).", "rev-vdW-DF2 single point of the bulk crystal in our DFT code, with a search for lower electronic states (3 atoms): 4 s on 16 vCPUs (AMD EPYC).", "RPBE single point of the bulk crystal in our DFT code, with a search for lower electronic states (3 atoms): 4 s on 16 vCPUs (AMD EPYC).", "HSE06-D3(BJ) single point of the bulk crystal in our DFT code, with a search for lower electronic states (3 atoms): 69 s on 16 vCPUs (AMD EPYC).", "ωB97M-V single point of the bulk crystal in our DFT code, with a search for lower electronic states (3 atoms): 16 s on one H200."]}